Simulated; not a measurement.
{"formula": "Y6Si2AsTe3", "space_group": "C2/m", "property": "optical response and colour of a metal", "method": {"name": "r²SCAN+rVV10", "program": "dft", "known_error": "In our tests on 21 metals, its reflectance near 633 nm missed the measured one by 4 percentage points in the median, but by 19 to 28 in copper, TiN and AuAl₂, and in an earlier test by 38 in VN."}, "notes": ["The spectrum is that of independent particles, without local fields or spin–orbit coupling. The free electrons' damping isn't calculated, but taken as 0.1 eV. The transitions between bands are smeared by 0.1 eV, and their lifetimes, which would smooth peaks and dips, are left out.", "A reflectance is a flat surface's at normal incidence, and the colour is that of its mirror reflection in daylight. They and ε are means over polarisations. The film is free-standing and has that mean ε, and the sunlight is AM1.5G. The sphere is far smaller than the wavelength, and a value for a range is a mean over photon energy.", "The lowest plasmon is taken as the first energy at which ε₁ rises through zero with an ε₂ under 2, or under 5 if that zero is sharp. The strongest peak of energy loss can lie far higher."], "values": {"unscreened_plasma_energy_of_free_electrons_eV": 3.04, "least_unscreened_plasma_energy_over_polarisations_eV": 2.71, "polarisation_of_plasmon_and_onset": "in the direction in which the crystal conducts best", "lowest_plasmon_eV": 0.79, "interband_onset_eV": 0.78, "width_of_clear_window_above_plasmon_eV": 0.0, "reflectance_percent": {"450 nm": 33, "550 nm": 34, "633 nm": 36, "650 nm": 37}, "permittivity_at_633_nm": {"ε1": 6.9, "ε2": 9.9}, "interband_ε2": {"0.5 eV": 0.36, "0.75 eV": 0.45, "1 eV": 1.6, "1.25 eV": 6.9, "1.5 eV": 11, "2 eV": 9.7, "3 eV": 8.3, "5 eV": 10}, "colour_CIELAB": {"L*": 65, "a*": 2, "b*": 2, "C*": 3}, "sunlight_absorbed_by_an_opaque_piece_percent": 63, "daylight_through_a_10_nm_film_percent": 43, "width_of_hyperbolic_range_eV": 0.0, "absorption_of_a_small_sphere_in_water_um2_per_um3": {"400 to 700 nm": 13, "700 to 1350 nm": 4.5}, "mean_interband_ε2_from_800_to_2500_nm": 4.0}, "structure": {"cell": {"a": 18.622, "b": 4.207, "c": 8.562, "beta": 104.62}, "sites": [["Y", "4i", 0.1617, 0, 0.1035], ["Y", "4i", 0.1737, 0, 0.5662], ["Y", "4i", 0.4909, 0, 0.7637], ["Si", "4i", 0.3336, 0, 0.6676], ["As", "2a", 0, 0, 0], ["Te", "2c", 0, 0, 0.5], ["Te", "4i", 0.335, 0, 0.1661]], "relaxed_in": "r²SCAN+rVV10", "starting_structure": "a calculated one from the Alexandria database"}, "ground_state": {"method": "r²SCAN+rVV10", "program": "dft", "energy_above_hull_meV_per_atom": 0, "magnetic_order": "none"}, "notes_on_the_results": {"notes": ["The free electrons' plasma energy is 3.04 eV (3.2 along b, 3.2 at 51° from c and 2.7 at 37° from a). The plasmon is given for light polarised in the direction in which the crystal conducts best. With the transitions between bands, the lowest plasmon lies at 0.79 eV, where that polarisation's ε₁ rises through zero and ε₂, with the free electrons' part, is 3.1. With such a loss a zero counts only if its width is under a fifth of its energy, and this one's width is 0.13 eV, which depends on the assumed damping.", "Up to 8 eV, the mean ε₂ of the transitions between bands has local peaks of 11 at 1.6 eV and 10 at 5.0 eV. For light polarised in the direction in which the crystal conducts best, the ε₂ of the transitions between bands first reaches 1 at 0.78 eV. It is over 1 at the plasmon, so no clear window, in which it would stay under 1, opens there.", "At 633 nm, depending on the polarisation, the reflectance runs from 35 to 38%, a contrast of 3 points.", "Between 0.5 and 5 eV, a small sphere of it in water absorbs with its most prominent peak at 0.74 eV, where its cross-section for each volume is 20 μm² per μm³ and ε is −3.9 + 2.8i for the polarisation that absorbs most. By 5 eV that cross-section has risen further, to 40. The sphere's plasmon needs ε₁ near −3.5 and a small ε₂.", "From 5.41 eV to 6.02 eV, ε₁ is negative for one polarisation and positive for another, and that is the widest of several such stretches. But to count as hyperbolic it has to be larger in size than ε₂ in both, and no such range is 0.05 eV wide. Within that stretch it comes nearest at 5.50 eV, where ε is −0.71 + 10i along b and 0.56 + 8.2i at 28° from c."]}, "run_times": {"this_property": ["r²SCAN+rVV10 single point with independent-particle optics (12 atoms, 200 k-points, 100-point k-mesh for the optics, 189 bands, k·p interpolation between the k-points): 70 s on 16 vCPUs (AMD EPYC)."]}}